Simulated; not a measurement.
{"material": "amorphous SiO₂/largely crystalline HfO₂ with an oxide layer of 75% In and 25% La", "family": "dipole layers between amorphous silica and largely crystalline hafnia", "design": {"dopant": "La", "codopant": "In", "share": 75}, "added_cations_1e14_per_cm2": {"In": 5.44, "La": 1.81}, "method": "Learned potentials made this structure. NEP89 quenched the two films, and PET-MAD relaxed them, and then, with every mass set to 25 u, melted the middle of the stack at 5000 K, held it at 3200 K for 4.5 ps, cooled it to 1400 K in 9 ps and then to 100 K, and relaxed it. r²SCAN at 500 eV (PAW, Γ point, dipole correction) then relaxed it for up to 12 steps, towards 0.12 eV/Å. Atoms tagged 0 stayed where the potentials put them, and those tagged 2 moved as one body. The undoped stacks' and crystalline oxides' values were calculated beforehand in the DFT code, with the same PAW files. A threshold shift is the vacuum step of a blank, which is the same stack with a layer of HfO₂, less this stack's.", "check_against_measurements": "This method missed its check: for six elements, differences between mean shifts were 0.32 V off, where 0.25 was allowed and predicting no change gives 0.44. That supports a large change's direction, and not its size. The other quantities are unchecked. No measured shift was compared for In.", "limits": "There is no silicon channel, gate metal or fixed charge, and the layer was put at the interface by hand. The potentials have no explicit long-range electrostatics. PET-MAD's energies favour large dipoles more than r²SCAN's do, so it probably exaggerates differences between layers. The slab's free faces can set its gap. The melt's height is fixed by an assumed volume for each oxide, which the added thickness mostly repeats.", "note": "This is one small glass. Its step scatters from glass to glass by 0.6 to 1.2 V, depending on the layer, so only the mean of many is a prediction. A state's shares are as the DFT code divides it among the atoms, and another division would give other shares.", "zero_of_the_shifts": "The blank only adds HfO₂ to HfO₂, which should shift nothing, yet its vacuum step lies 0.26 ± 0.05 V from that of the stack with no layer, for an unknown cause. So the zero of these shifts is unsure by about that much, and those from the blank were mostly more negative than the measured ones. This layer's mean shift is negative from the blank and positive from the stack with no layer, so the calculation doesn't show which way it moves a threshold.", "threshold_shift_of_all_cells_V": {"mean": -0.252, "standard_error": 0.069, "cells": 127, "mean_from_the_stack_with_no_layer": 0.016}, "r2SCAN": {"vacuum_step_hafnia_less_silica_eV": -2.555, "slab_gap_eV": 3.047, "highest_filled_state_shares": {"Si": 0.03, "O": 0.96, "Hf": 0.0, "La": 0.0, "In": 0.02}, "lowest_empty_state_shares": {"Si": 0.02, "O": 0.54, "Hf": 0.04, "La": 0.02, "In": 0.38}, "threshold_shift_V": 0.861, "largest_force_left_eV_per_angstrom": 0.09, "dopants": {"In": {"effective_coordination_number": 4.91, "oxygen_bond_angstrom": 2.125, "share_of_its_oxygens_on_Si": 0.48, "share_of_its_oxygens_on_Hf": 0.48}, "La": {"effective_coordination_number": 6.01, "oxygen_bond_angstrom": 2.464, "share_of_its_oxygens_on_Si": 0.42, "share_of_its_oxygens_on_Hf": 0.58}}, "Si_O_Si_bridges": 40, "oxygens_on_one_Si": 16, "O_O_bonds": 0}, "structure_from_the_learned_potentials": {"cell_angstrom": [10.5, 10.5, 29.0], "elements": "Si O O O O O Si O O O O O Si Si O Si O O O Si O O O Si O Si Si Si O O Si Si O Si Si Si O O O Si Si O Si O O Si O O O O O Si O Si O O O O Si O Si O Si O O O O O O O O O O O O O O O Hf Hf O O O O O Hf Hf Hf Hf O O O O O O O Hf O Hf Hf O Hf O Hf Hf O O O O O Hf O O O O O O Hf O O O Hf O O Hf Hf O Hf O O Hf O Hf Hf O Hf O O O O O O Hf Hf La O O O In In O O In O O O In O In La O O In O", "tags": "11011111001111111000010010000111011000100000100000101010101000101110011111122212122121211121221121222221222111211212211212111112221221221112221111111111111111111111", "positions_angstrom": [[10.095, 2.943, 11.369], [1.037, 6.183, 12.942], [5.498, 1.942, 7.738], [5.128, 7.362, 11.814], [10.338, 1.951, 10.106], [3.53, 7.896, 9.865], [2.49, 6.745, 9.416], [10.099, 3.041, 14.907], [8.62, 5.064, 6.639], [3.021, 6.167, 7.945], [2.379, 0.074, 11.429], [8.932, 4.008, 11.011], [4.933, 8.337, 10.535], [5.274, 1.644, 13.779], [7.332, 7.887, 13.112], [10.144, 7.028, 13.004], [6.98, 5.716, 11.365], [2.45, 4.68, 5.736], [6.457, 4.384, 7.968], [3.416, 8.642, 6.2], [3.221, 0.674, 7.378], [8.356, 5.837, 9.159], [1.993, 8.897, 6.996], [6.089, 3.212, 6.916], [2.221, 9.154, 15.06], [8.752, 9.887, 7.261], [2.376, 6.126, 6.43], [6.188, 8.374, 7.751], [5.011, 3.895, 5.913], [3.871, 1.562, 9.853], [1.873, 5.046, 12.105], [3.864, 0.622, 11.181], [9.232, 0.253, 5.961], [8.451, 5.54, 10.757], [4.96, 6.875, 16.78], [0.744, 7.982, 7.522], [3.233, 3.182, 7.731], [9.786, 8.64, 7.433], [1.076, 7.498, 9.054], [7.53, 5.58, 7.755], [8.826, 3.444, 6.54], [0.48, 1.343, 7.579], [0.002, 1.269, 6.019], [3.533, 9.895, 5.169], [2.333, 5.689, 10.642], [3.462, 3.5, 6.132], [7.404, 2.807, 6.068], [4.726, 8.61, 7.133], [8.807, 0.345, 8.58], [3.287, 2.171, 5.225], [9.535, 6.752, 14.53], [3.953, 1.818, 8.28], [9.696, 1.938, 12.577], [2.821, 0.724, 5.772], [2.994, 4.546, 13.124], [9.991, 2.781, 5.612], [4.358, 1.498, 12.469], [9.069, 2.975, 8.082], [6.418, 6.662, 12.563], [6.768, 6.92, 7.332], [9.789, 1.638, 8.639], [0.836, 6.633, 6.592], [10.041, 1.645, 14.131], [7.237, 9.408, 7.087], [4.876, 9.88, 11.026], [0.903, 0.757, 14.294], [0.928, 3.773, 11.717], [3.229, 7.18, 5.519], [1.272, 0.677, 5.258], [9.401, 6.561, 11.623], [7.777, 5.477, 16.344], [6.082, 8.353, 9.373], [5.377, 7.938, 15.701], [0.881, 5.453, 19.898], [2.696, 2.233, 16.203], [10.0, 5.43, 23.782], [1.942, 5.436, 23.821], [7.511, 3.687, 22.013], [7.091, 0.447, 15.528], [0.794, 0.18, 23.401], [8.833, 0.231, 18.173], [10.037, 3.679, 21.824], [1.944, 8.929, 23.821], [7.297, 2.238, 16.321], [4.744, 5.442, 23.763], [10.242, 0.166, 19.651], [3.375, 8.934, 22.286], [10.269, 3.652, 19.698], [2.276, 5.4, 18.335], [3.623, 8.895, 20.11], [4.746, 1.941, 23.764], [8.856, 8.962, 20.099], [10.036, 7.181, 21.825], [4.785, 7.186, 21.804], [0.982, 3.819, 18.049], [0.928, 10.187, 17.772], [8.628, 5.437, 22.309], [3.596, 5.609, 20.106], [8.627, 1.937, 22.308], [0.795, 7.182, 23.403], [7.513, 7.189, 22.013], [6.036, 0.19, 23.396], [4.744, 8.939, 23.76], [2.248, 8.876, 18.551], [0.796, 3.681, 23.403], [2.256, 0.182, 22.003], [4.784, 3.685, 21.808], [8.817, 7.208, 18.228], [3.746, 7.235, 17.914], [3.672, 1.864, 20.09], [6.037, 3.688, 23.396], [0.875, 1.835, 19.69], [3.618, 3.838, 18.306], [7.184, 5.439, 23.826], [3.55, 0.012, 18.004], [2.259, 3.685, 22.006], [10.0, 8.938, 23.78], [7.643, 9.012, 18.351], [6.143, 1.87, 19.822], [1.946, 1.931, 23.821], [6.385, 3.767, 18.197], [6.037, 7.189, 23.393], [8.88, 5.439, 20.157], [1.116, 7.24, 18.097], [4.994, 7.157, 19.759], [7.598, 5.42, 18.511], [8.879, 1.957, 20.125], [3.376, 1.934, 22.289], [7.187, 1.941, 23.831], [7.509, 0.191, 22.014], [5.0, 3.689, 19.707], [7.184, 8.94, 23.827], [3.375, 5.436, 22.288], [4.961, 0.203, 19.565], [2.256, 7.184, 22.001], [8.627, 8.94, 22.307], [6.131, 8.941, 19.728], [6.296, 5.698, 13.9], [6.157, 5.491, 20.008], [4.784, 0.187, 21.807], [10.004, 1.931, 23.777], [10.035, 0.178, 21.822], [10.236, 7.172, 19.722], [7.574, 2.009, 18.393], [10.212, 4.836, 16.082], [6.358, 0.209, 17.825], [6.198, 7.003, 17.959], [1.992, 5.368, 16.268], [2.38, 2.098, 18.265], [3.156, 0.282, 15.844], [8.905, 3.75, 18.178], [0.908, 8.943, 20.037], [1.686, 9.74, 13.064], [6.848, 1.386, 13.715], [7.915, 9.05, 16.212], [4.963, 3.07, 14.522], [3.192, 4.126, 15.128], [9.028, 0.557, 14.875], [6.428, 4.156, 15.483], [10.37, 9.261, 15.67], [4.782, 5.346, 16.271], [4.997, 0.459, 14.935], [7.373, 7.263, 15.075], [10.494, 8.619, 13.13]]}, "structure_after_r2SCAN": {"cell_angstrom": [10.5, 10.5, 29.0], "elements": "Si O O O O O Si O O O O O Si Si O Si O O O Si O O O Si O Si Si Si O O Si Si O Si Si Si O O O Si Si O Si O O Si O O O O O Si O Si O O O O Si O Si O Si O O O O O O O O O O O O O O O Hf Hf O O O O O Hf Hf Hf Hf O O O O O O O Hf O Hf Hf O Hf O Hf Hf O O O O O Hf O O O O O O Hf O O O Hf O O Hf Hf O Hf O O Hf O Hf Hf O Hf O O O O O O Hf Hf La O O O In In O O In O O O In O In La O O In O", "tags": "11011111001111111000010010000111011000100000100000101010101000101110011111122212122121211121221121222221222111211212211212111112221221221112221111111111111111111111", "positions_angstrom": [[10.107, 3.0, 11.289], [0.932, 6.237, 12.878], [5.498, 1.942, 7.738], [5.006, 7.329, 11.672], [10.396, 1.99, 10.068], [3.476, 8.014, 9.77], [2.48, 6.81, 9.365], [10.168, 3.104, 14.759], [8.62, 5.064, 6.639], [3.021, 6.167, 7.945], [2.286, 0.034, 11.299], [8.927, 4.044, 10.958], [4.873, 8.402, 10.471], [5.108, 1.829, 13.654], [7.256, 7.945, 12.816], [10.068, 7.133, 12.856], [6.921, 5.694, 11.212], [2.45, 4.68, 5.736], [6.457, 4.384, 7.968], [3.416, 8.642, 6.2], [3.221, 0.674, 7.378], [8.406, 5.872, 9.098], [1.993, 8.897, 6.996], [6.089, 3.212, 6.916], [2.142, 9.236, 15.017], [8.752, 9.887, 7.261], [2.376, 6.126, 6.43], [6.188, 8.374, 7.751], [5.011, 3.895, 5.913], [3.858, 1.58, 9.844], [1.824, 5.148, 12.015], [3.768, 0.63, 11.139], [9.232, 0.253, 5.961], [8.425, 5.555, 10.673], [4.739, 7.201, 16.444], [0.744, 7.982, 7.522], [3.233, 3.182, 7.731], [9.786, 8.64, 7.433], [1.045, 7.518, 9.052], [7.53, 5.58, 7.755], [8.826, 3.444, 6.54], [0.48, 1.343, 7.579], [0.002, 1.269, 6.019], [3.533, 9.895, 5.169], [2.306, 5.775, 10.589], [3.462, 3.5, 6.132], [7.404, 2.807, 6.068], [4.726, 8.61, 7.133], [8.807, 0.345, 8.58], [3.287, 2.171, 5.225], [9.408, 6.962, 14.373], [3.953, 1.818, 8.28], [9.661, 1.99, 12.466], [2.821, 0.724, 5.772], [3.016, 4.744, 12.981], [9.991, 2.781, 5.612], [4.108, 1.56, 12.435], [9.069, 2.975, 8.082], [6.342, 6.687, 12.35], [6.768, 6.92, 7.332], [9.789, 1.638, 8.639], [0.836, 6.633, 6.592], [10.048, 1.713, 13.996], [7.237, 9.408, 7.087], [4.82, 9.91, 11.069], [0.89, 0.781, 14.142], [0.923, 3.834, 11.682], [3.229, 7.18, 5.519], [1.272, 0.677, 5.258], [9.337, 6.613, 11.514], [7.619, 5.774, 16.094], [6.068, 8.416, 9.369], [5.178, 8.192, 15.309], [0.645, 5.817, 19.56], [2.496, 2.531, 15.931], [9.752, 5.792, 23.437], [1.695, 5.798, 23.476], [7.263, 4.05, 21.668], [6.993, 0.702, 15.305], [0.547, 0.542, 23.057], [8.602, 0.558, 17.844], [9.789, 4.042, 21.479], [1.696, 9.291, 23.476], [7.233, 2.531, 16.033], [4.496, 5.804, 23.418], [10.021, 0.503, 19.308], [3.127, 9.297, 21.942], [10.045, 4.001, 19.384], [2.046, 5.752, 18.007], [3.384, 9.235, 19.775], [4.498, 2.303, 23.42], [8.626, 9.319, 19.777], [9.789, 7.544, 21.48], [4.538, 7.549, 21.459], [0.776, 4.14, 17.763], [0.703, 10.537, 17.463], [8.38, 5.8, 21.964], [3.351, 5.973, 19.764], [8.379, 2.3, 21.964], [0.547, 7.544, 23.058], [7.265, 7.552, 21.668], [5.788, 0.552, 23.051], [4.497, 9.301, 23.416], [2.03, 9.223, 18.211], [0.548, 4.043, 23.058], [2.009, 0.544, 21.658], [4.537, 4.047, 21.463], [8.594, 7.554, 17.923], [3.526, 7.587, 17.567], [3.436, 2.224, 19.76], [5.789, 4.051, 23.051], [0.634, 2.177, 19.388], [3.389, 4.181, 17.973], [6.937, 5.802, 23.481], [3.325, 0.364, 17.712], [2.011, 4.047, 21.661], [9.752, 9.3, 23.436], [7.405, 9.334, 18.066], [5.902, 2.229, 19.501], [1.699, 2.293, 23.476], [6.162, 4.091, 17.838], [5.789, 7.551, 23.048], [8.648, 5.796, 19.835], [0.869, 7.608, 17.743], [4.753, 7.505, 19.416], [7.384, 5.766, 18.194], [8.646, 2.302, 19.8], [3.128, 2.296, 21.944], [6.94, 2.303, 23.486], [7.261, 0.553, 21.67], [4.773, 4.037, 19.359], [6.937, 9.303, 23.482], [3.127, 5.799, 21.944], [4.739, 0.544, 19.239], [2.009, 7.547, 21.657], [8.379, 9.302, 21.962], [5.89, 9.276, 19.431], [6.205, 5.806, 13.722], [5.917, 5.833, 19.66], [4.536, 0.55, 21.463], [9.757, 2.294, 23.432], [9.787, 0.54, 21.477], [10.017, 7.528, 19.389], [7.368, 2.338, 18.105], [10.016, 4.988, 15.772], [6.148, 0.54, 17.549], [5.975, 7.366, 17.627], [1.772, 5.682, 15.98], [2.156, 2.416, 17.97], [2.892, 0.582, 15.544], [8.687, 4.088, 17.885], [0.688, 9.291, 19.708], [1.715, 9.69, 12.969], [6.676, 1.534, 13.491], [7.695, 9.28, 15.953], [4.828, 3.267, 14.363], [3.057, 4.385, 14.97], [8.958, 0.697, 14.699], [6.26, 4.387, 15.32], [10.207, 9.316, 15.464], [4.591, 5.646, 16.02], [4.853, 0.703, 14.861], [7.184, 7.504, 14.815], [10.445, 8.714, 12.936]]}, "run_times": ["melt and quench of 2 cells with the learned potential PET-MAD, 64 runs (164 atoms): 2,007 to 5,425 s each on 4 vCPUs (AMD EPYC, Intel Xeon).", "r²SCAN relaxation, 127 runs (164 atoms): 134 to 1,088 s each on 16 vCPUs (AMD EPYC, Intel Xeon).", "HSE06 single point, 4 runs (164 atoms): 428 to 749 s each on 16 vCPUs (AMD EPYC)."]}